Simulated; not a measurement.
{"formula": "Mg8PdZn2", "space_group": "C2/m", "property": "orbital make-up of the electronic states", "method": {"name": "r²SCAN, with Löwdin's projections of the states", "program": "our DFT code", "known_error": "In our tests on 61 crystals, our DFT code and VASP agreed within 0.05 eV on a centre and 1 point on a share nine times in ten, but another choice of orbitals often changes a share by 10 to 60% of itself, and typically moves a centre by 0.1 eV, or by 0.3 for an early metal's d and 0.7 for a metal's p."}, "notes": ["Our DFT code projects the states on free atoms' orbitals, made orthogonal by Löwdin's method, and our own script averages over energy, so counts and shares are approximate.", "A shell's centre is the mean energy of the middle 80% of its filled states, over all its element's atoms, and its marks are the means around their 10% and 90% points. Its count includes its share of the bonds, so a formally empty shell has one too.", "In our tests against measurement (in arXiv:1505.05245 and arXiv:2007.11150), r²SCAN put the d states of Zn and Cd 1.6 to 3.2 eV too high.", "Energies are from the Fermi level, and states are counted down to −12 eV, or −17 for Zn 3d. A shell may have gaps between its marks, so its centre is a mean and needn't be a level. Weight in a distant band can pull a mark far out, and the centre too.", "Densities of states are of both spins, and are converged to about 5%, except beside narrow peaks and in dips. Those at the Fermi level are averaged over about 0.1 eV, so beside a steep edge they take in its tail."], "caution": "Some of these results are doubtful; see the notes after them.", "structure": {"cell": {"a": 15.182, "b": 4.582, "c": 6.711, "beta": 114}, "sites": [["Mg", "4i", 0.1032, 0, 0.436], ["Mg", "4i", 0.164, 0, 0.9274], ["Mg", "4i", 0.3169, 0, 0.7462], ["Mg", "4i", 0.4784, 0, 0.2213], ["Pd", "2a", 0, 0, 0], ["Zn", "4i", 0.3173, 0, 0.3283]], "relaxed_in": "r²SCAN", "starting_structure": "a calculated one from the Alexandria database"}, "values": {"filled_shells": {"Pd 4d": {"electrons_per_atom": 9.7, "centre_eV": -3.34, "lower_mark_eV": -3.9, "upper_mark_eV": -2.5}, "Zn 3d": {"electrons_per_atom": 10.0, "centre_eV": -7.55, "lower_mark_eV": -7.6, "upper_mark_eV": -7.5}}, "states_at_the_fermi_level_per_eV_per_atom": 0.27, "mean_states_per_eV_per_atom_in_ranges_from_the_fermi_level": {"−1.5 to 0 eV": 0.35, "−0.3 to 0 eV": 0.3, "0 to 0.3 eV": 0.28, "0 to 1.5 eV": 0.32}, "shares_at_the_fermi_level_percent": {"Pd 4d": 2, "the rest": 98}, "states_at_the_fermi_level_per_eV_per_atom_of_its_element": {"Pd 4d": 0.066, "Zn 3d": 0.003}}, "ground_state": {"method": "r²SCAN", "program": "our DFT code", "energy_above_hull_meV_per_atom": 31, "magnetic_order": "none"}, "notes_on_the_results": {"notes": ["Within 1.5 eV of the Fermi level the density of states, per eV and atom and averaged over about 0.1 eV, is highest (0.38) at −0.80 eV. Within 1.5 eV of the Fermi level it is lowest (0.27) at the Fermi level.", "The rest of the states lies in shells that aren't named, such as most elements' outer s, or in no orbital, as between the atoms. At the Fermi level it is so large that the named shells are a poor description. Most metals' empty p shells aren't projected on, so their neighbours' counts and shares take in part of that weight."]}, "run_times": {"this_property": ["Our DFT code, r²SCAN single point with density of states (11 atoms, 384 k-points, 2,475-point k-mesh for the density of states): 55 s on 16 vCPUs (AMD EPYC)."]}}